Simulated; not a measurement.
{"formula": "SrPd8Zn4", "space_group": "I4/mmm", "property": "electric field gradients and quadrupole couplings", "method": {"name": "r²SCAN", "program": "our DFT code", "known_error": "In our tests on 74 crystals, 83 quadrupole couplings of various elements lay typically 10% from the measured ones, and within 25% four times in five, though small ones can be far off."}, "notes": ["The gradients are for atoms at rest. Vzz is the tensor's principal value of largest size. A coupling is the size of eQVzz/h, for the isotope's tabulated quadrupole moment Q (Stone, IAEA, INDC(NDS)-0833, 2021). A site's number counts its element's sites in the structure's order."], "caution": "Some of these results are doubtful; see the notes after them.", "structure": {"cell": {"a": 8.837, "c": 5.265}, "sites": [["Sr", "2a", 0, 0, 0], ["Pd", "8i", 0.3455, 0, 0], ["Pd", "8j", 0.2748, 0.5, 0], ["Zn", "8f", 0.25, 0.25, 0.25]], "relaxed_in": "r²SCAN", "starting_structure": "a calculated one from the Alexandria database"}, "values": {"sites": {"Sr": {"Vzz_1e21_V_per_m2": -1.7, "asymmetry": 0.0, "isotope": "87Sr", "quadrupole_coupling_size_MHz": 12.6, "highest_NQR_line_MHz": 2.1}, "Pd1": {"Vzz_1e21_V_per_m2": -3.0, "asymmetry": 0.84, "isotope": "105Pd", "quadrupole_coupling_size_MHz": 47.8, "highest_NQR_line_MHz": 13.0}, "Pd2": {"Vzz_1e21_V_per_m2": -1.29, "asymmetry": 0.29, "isotope": "105Pd", "quadrupole_coupling_size_MHz": 20.5, "highest_NQR_line_MHz": 6.06}, "Zn": {"Vzz_1e21_V_per_m2": 3.84, "asymmetry": 0.1, "Vzz_axis": "at 79° to its shortest bond (to Pd)", "isotope": "67Zn", "quadrupole_coupling_size_MHz": 11.3, "highest_NQR_line_MHz": 3.39}}}, "ground_state": {"method": "r²SCAN", "program": "our DFT code", "energy_above_hull_meV_per_atom": 46, "magnetic_order": "none"}, "notes_on_the_results": {"notes": ["Among the atoms of Zn, Vzz lies along 4 different directions.", "The gradient at Pd1 and Pd2 is what is left of large parts that cancel. In our repeats of gradients over 0.3 × 10²¹ V/m² that passed our other checks, our DFT code's and VASP's sizes differed by over a quarter at 3 of 36 sites of Pd and 12 of 55 of Pt.", "At Sr, Pd1 and Pd2, a coarser mesh of k-points may change the gradient by up to a quarter, or by 0.04 × 10²¹ V/m² where it is small.", "Where the asymmetry is near 1, Vzz's sign and axis say little."]}, "run_times": {"this_property": ["Our DFT code, r²SCAN single point with electric field gradients (13 atoms, 1,215 k-points): 23 s on 16 vCPUs (Intel Xeon).", "Our DFT code, r²SCAN single point with electric field gradients (13 atoms, 500 k-points): 51 s on 4 vCPUs (Intel Xeon).", "Together these used 9.5 vCPU-minutes."]}}